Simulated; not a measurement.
{"formula": "MnF2", "space_group": "P4_2/mnm", "property": "the electronic and static permittivities, Born charges and optical vibrations at Γ", "method": {"name": "the dielectric response, starting from the crystal as relaxed in r²SCAN+rVV10", "program": "our DFT code", "run_in": "r²SCAN+rVV10, with HSE06's ε∞", "as_run": ["Our DFT code calculated the vibrations at Γ and the Born charges in r²SCAN+rVV10, from the forces and the Berry phases with atoms moved, for the relaxed crystal, in its magnetic order. Perturbation theory here doesn't take that functional with spin, so the electronic permittivity is HSE06's, on the same structure. In our tests HSE06's electronic permittivity was 5% below the measured one in MnO, and 7 to 25% below PBEsol+U's in four oxides."], "by_quantity": ["birefringence: HSE06, on the structure from r²SCAN+rVV10, of the electrons alone, at long wavelengths; in size", "electronic permittivity: HSE06, on the structure from r²SCAN+rVV10", "refractive index: HSE06, on the structure from r²SCAN+rVV10, of the electrons alone, at long wavelengths"], "in_general": "Perturbation theory gives the electronic permittivity and, except in most magnets, the Born charges. Where it can't take the ground state's functional, another stands in. Harmonic vibrations give the ions' part. Against measurements, r²SCAN's electronic permittivity was typically 5% off (HSE06's 2%), at worst 31% high or 66% low, and the top frequency 3%. Across 120 crystals, r²SCAN's static permittivity was typically 4% off below 20, and 21% above. Our DFT code gives the electrons' response and force constants. A repeat uses VASP. Our own scripts take slopes where runs give only forces or Berry phases, impose symmetry and sum rules, find the modes, and apply Gonze and Lee's formulas."}, "notes": ["Our DFT code calculated the vibrations at Γ and the Born charges in r²SCAN+rVV10, from the forces and the Berry phases with atoms moved, for the relaxed crystal, in its magnetic order. Perturbation theory here doesn't take that functional with spin, so the electronic permittivity is HSE06's, on the same structure. In our tests HSE06's electronic permittivity was 5% below the measured one in MnO, and 7 to 25% below PBEsol+U's in four oxides."], "values": {"electronic_permittivity": "2.3 (in HSE06, on the structure from r²SCAN+rVV10)", "static_permittivity": 7.6, "refractive_index": "1.516 (in HSE06, on the structure from r²SCAN+rVV10)", "birefringence": "0.026 (in HSE06, on the structure from r²SCAN+rVV10)", "lowest_optical_vibration_at_Γ_in_cm⁻¹": "34 (in r²SCAN+rVV10)", "highest_vibration_at_Γ_without_the_longitudinal_shift_in_cm⁻¹": "484 (in r²SCAN+rVV10)", "highest_vibration_at_Γ_with_the_longitudinal_shift_in_cm⁻¹": 516}, "structure": {"cell": {"a": 4.844, "c": 3.288}, "sites": [["Mn", "2a", 0, 0, 0], ["F", "4f", 0.3037, 0.3037, 0]], "relaxed_in": "r²SCAN+rVV10", "starting_structure": "a measured one from the Crystallography Open Database"}, "notes_on_the_results": {"notes": ["Electronic permittivity ε∞, with the ions held: 2.27 in the plane of a and b and 2.35 along c, with a mean of 2.30. Well below the gap and above the vibrations, the mean gives a refractive index of 1.516, and the birefringence is 0.026, with the higher index for a field along c.", "Born charges in e, as means over directions: Mn +2.38 (principal values +2.11, +2.48 and +2.57), F −1.19 (principal values −1.60, −1.28 and −0.69).", "Static permittivity, with the ions free and the cell held: 7.97 in the plane of a and b and 6.94 along c, with a mean of 7.62. Of the 5.32 that the ions add to the mean, 2.64 comes from the vibration at 146 cm⁻¹ (kinetic energy 75% F and 25% Mn), 1.53 from that at 285 cm⁻¹ (59% F and 41% Mn) and 1.13 from that at 375 cm⁻¹ (81% F and 19% Mn). The polar vibrations' mean frequency, weighted by what each adds and taken over inverse squares, is 188 cm⁻¹.", "Optical vibrations at Γ, without the longitudinal shift, in cm⁻¹: 34, 114, 146* (×2), 216, 238 (×2), 259* (×2), 285*, 328, 338, 375* (×2), 484. Those marked * are infrared-active. The lowest one's kinetic energy is 100% F, and the highest one's 100% F. With the field that a long polar wave brings, the highest frequency in any direction is 516 cm⁻¹, and that vibration's kinetic energy is 69% F and 31% Mn.", "For comparison, the crystal was relaxed again and calculated wholly in PBEsol, with a U of 3.9 eV on Mn, without dispersion forces. Its volume there is 3.1% larger. That gives a mean electronic permittivity of 2.48 and a static one of 7.83, with the lowest vibration at 53 cm⁻¹."]}, "run_times": {"this_calculation": ["Our DFT code, r²SCAN+rVV10 finite-difference Γ-point phonons with their ground state (6 atoms, 180 k-points, spin-polarised): 73 s on 16 vCPUs (Intel Xeon).", "Our DFT code, r²SCAN+rVV10 single point with Berry-phase polarisation, 5 runs (6 atoms, 324 k-points, spin-polarised): 17 to 38 s each on 4 vCPUs (AMD EPYC), summing to 2.3 min.", "Our DFT code, r²SCAN+rVV10 single point with Berry-phase polarisation (6 atoms, 324 k-points, spin-polarised): 16 s on 16 vCPUs (AMD EPYC).", "Our DFT code, HSE06 single point (6 atoms, 54 k-points, spin-polarised): 64 s on 16 vCPUs (AMD EPYC).", "Our DFT code, HSE06 DFPT permittivity and Born charges with their ground state (6 atoms, 54 k-points, spin-polarised): 70 s on 16 vCPUs (AMD EPYC).", "Our DFT code, PBEsol+U single point, 2 runs (6 atoms, spin-polarised): 6 s (175 k-points) and 18 s (448 k-points) on 4 vCPUs (Intel Xeon).", "Our DFT code, PBEsol+U relaxation (6 atoms, 175 k-points, spin-polarised, 6 steps): 19 s on 4 vCPUs (Intel Xeon).", "Our DFT code, PBEsol+U single point with band energies, 2 runs (6 atoms, 448 k-points, spin-polarised): 10 s (bands at 39 k-points) and 41 s (bands at 141 k-points) on 4 vCPUs (Intel Xeon).", "Our DFT code, PBEsol+U DFPT Γ-point phonons, permittivity and Born charges with their ground state (6 atoms, 175 k-points, spin-polarised): 44 s on 16 vCPUs (Intel Xeon).", "Together these used 87 vCPU-minutes."]}}